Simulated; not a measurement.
{"formula": "TiMnFeSn", "space_group": "F-43m", "property": "optical response and colour of a metal", "method": {"name": "r²SCAN", "program": "dft", "known_error": "In our tests on 21 metals, its reflectance near 633 nm missed the measured one by 4 percentage points in the median, but by 19 to 28 in copper, TiN and AuAl₂, and in an earlier test by 38 in VN."}, "notes": ["The spectrum is that of independent particles, without local fields or spin–orbit coupling. The free electrons' damping isn't calculated, but taken as 0.1 eV. The transitions between bands are smeared by 0.1 eV, and their lifetimes, which would smooth peaks and dips, are left out.", "A reflectance is a flat surface's at normal incidence, and the colour is that of its mirror reflection in daylight. They and ε are means over polarisations. The film is free-standing and has that mean ε, and the sunlight is AM1.5G. The sphere is far smaller than the wavelength, and a value for a range is a mean over photon energy. The dip is the lowest clear local minimum from 390 to 750 nm, and its place is only rough.", "These are the figures of the magnetic order that is given, and can change much with that order. The plasma energy and colour can be far off if the moments are false.", "The lowest plasmon is taken as the first energy at which ε₁ rises through zero with an ε₂ under 2, or under 5 if that zero is sharp. The strongest peak of energy loss can lie far higher. Over 8 eV ε₁ often grazes zero, so the plasmon can be many eV wide, and another zero could have counted. Its energy hasn't been tested against measurement.", "The remaining notes are on the crystal's structure and ground state.", "r²SCAN puts the magnetic metals Cr, Fe and Co too low in energy beside many of their compounds, so one that has been made can seem unstable, most of all where that element is among its competing phases.", "r²SCAN can give a metal moments that are too large, or that the real one lacks, and can choose the wrong order."], "values": {"unscreened_plasma_energy_of_free_electrons_eV": 2.95, "lowest_plasmon_eV": 16.38, "interband_onset_eV": null, "reflectance_percent": {"450 nm": 46, "550 nm": 51, "633 nm": 56, "650 nm": 56}, "permittivity_at_633_nm": {"ε1": 3.8, "ε2": 26}, "dip_in_reflectance": {"wavelength_nm": 390, "reflectance_percent": 42}, "interband_ε2": {"0.5 eV": 46, "0.75 eV": 35, "1 eV": 20, "1.25 eV": 17, "1.5 eV": 18, "2 eV": 24, "3 eV": 13, "5 eV": 9.8}, "colour_CIELAB": {"L*": 77, "a*": 1, "b*": 5, "C*": 6}, "sunlight_absorbed_by_an_opaque_piece_percent": 48, "daylight_through_a_10_nm_film_percent": 22, "absorption_of_a_small_sphere_in_water_um2_per_um3": {"400 to 700 nm": 14, "700 to 1350 nm": 4.7}, "mean_interband_ε2_from_800_to_2500_nm": 26}, "structure": {"cell": {"a": 6.3}, "sites": [["Ti", "4a", 0, 0, 0], ["Mn", "4c", 0.25, 0.25, 0.25], ["Fe", "4d", 0.75, 0.75, 0.75], ["Sn", "4b", 0.5, 0.5, 0.5]], "relaxed_in": "r²SCAN", "starting_structure": "a calculated one from the Open Quantum Materials Database"}, "ground_state": {"method": "r²SCAN", "program": "dft", "energy_above_hull_meV_per_atom": 27, "magnetic_order": "ferrimagnetic"}, "notes_on_the_results": {"notes": ["The mean ε₁ first rises through zero at 0.50 eV, but with an ε₂ of 52 that is too damped to count as a plasmon. The lowest zero that is sharp, or has little loss, is the plasmon at 16.38 eV.", "Up to 8 eV, the mean ε₂ of the transitions between bands has local peaks of 28 at 1.8 eV and 18 at 3.5 eV. It is already over 1 at 0.3 eV, the lowest energy that is looked at, so no onset is given. A clear window, in which it stays under 1 just above the plasmon, is looked for only where the plasmon lies under 5 eV.", "The absorption of a small sphere of it in water has no strong, clear peak between 0.5 and 5 eV, but rises to 47 μm² per μm³ by 5 eV. The sphere's plasmon needs ε₁ near −3.5 and a small ε₂."]}, "run_times": {"this_property": ["r²SCAN single point with independent-particle optics (4 atoms, 15×15×15 k-mesh, 67 bands, k·p interpolation between the k-points, spin-polarised): 1.8 min on 4 vCPUs (AMD EPYC)."]}}